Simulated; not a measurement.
{"formula": "GaP", "space_group": "F-43m", "property": "core-level shift in X-ray photoemission", "of": {"line": "Ga 2p", "reference": "gallium, in space group 64"}, "method": {"name": "r²SCAN without spin–orbit coupling, with a core electron taken out of one atom in a supercell of 32 atoms, and the valence electrons relaxed (ΔSCF). Our own script subtracts the reference crystal's result", "program": "VASP 6.6.1, with our DFT code and pydefect 0.10.1 for a charged supercell's images", "known_error": "In our tests on 31 lines of mostly covalent crystals with a gap and no oxygen or halogen, it missed the measured shifts by 0.3 eV on average, usually too high, and by about 0.9 in diamond, AlN and ZnS, while in ionic oxides most shifts were about 1 eV too high."}, "notes": ["The hole leaves the supercell charged. The screening part includes a correction of +0.26 eV for its periodic images, with the electrons' permittivity of 9.4 that our DFT code gives in r²SCAN.", "Counted from the valence band's top, as the known error's measurements of such crystals are too, a shift tells as much of that top as of the atom's charge. Counted from the Fermi level, as most spectra are, the line would lie higher by up to that top's real distance from the conduction band. The top is r²SCAN's, whose error differs between kinds of state, so a small shift between two crystals with unlike tops may be the functional's.", "A positive shift is a higher binding energy than the reference's. The initial-state part is from the level's depth in the ground state, and the screening part is positive where the hole is screened less well than in the reference. Satellites, vibrations and surfaces are left out.", "The level's depth is from the crystal's own cell, and the screening part from two runs of the supercell with the same settings, with the hole and without. There the hole's atom is a species of its own, and the others may have softer PAW files.", "The reference was calculated at its measured structure.", "The remaining notes are on the crystal's structure and ground state.", "The gap in r²SCAN is typically 20 to 30% too narrow, by our tests."], "values": {"binding_energy_from_the_valence_band_top_eV": 1116.47, "binding_energy_shift_eV": 0.07, "initial_state_part_eV": -0.59, "screening_part_eV": 0.65, "counted_from": "the valence band's top", "reference_counted_from": "the Fermi level"}, "structure": {"cell": {"a": 5.452}, "sites": [["Ga", "4a", 0, 0, 0], ["P", "4c", 0.25, 0.25, 0.25]], "relaxed_in": "r²SCAN", "starting_structure": "a measured one from the Crystallography Open Database"}, "ground_state": {"method": "r²SCAN", "program": "our DFT code", "energy_above_hull_meV_per_atom": 0, "magnetic_order": "none"}, "run_times": {"this_property": ["Our DFT code, r²SCAN DFPT permittivity and Born charges with their ground state (2 atoms, 432 k-points, 432-point k-mesh for the density and further k-points of its own for the field's response): 8 s on 4 vCPUs (AMD EPYC).", "pydefect, image-charge correction: 2 s on 4 vCPUs (AMD EPYC).", "Its runs, timed or not, include those on its reference."]}}